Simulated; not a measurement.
{"formula": "Y2ScGa2", "space_group": "C2/m", "property": "orbital make-up of the electronic states", "method": {"name": "r²SCAN, with Löwdin's projections of the states", "program": "our DFT code", "known_error": "In our tests on 61 crystals, our DFT code and VASP agreed within 0.05 eV on a centre and 1 point on a share nine times in ten, but another choice of orbitals often changes a share by 10 to 60% of itself, and typically moves a centre by 0.1 eV, or by 0.3 for an early metal's d and 0.7 for a metal's p."}, "notes": ["Our DFT code projects the states on free atoms' orbitals, made orthogonal by Löwdin's method, and our own script averages over energy, so counts and shares are approximate.", "A shell's centre is the mean energy of the middle 80% of its filled states, over all its element's atoms, and its marks are the means around their 10% and 90% points. Its count includes its share of the bonds, so a formally empty shell has one too.", "Energies are from the Fermi level, and states are counted down to −17 eV. A shell may have gaps between its marks, so its centre is a mean and needn't be a level. Weight in a distant band can pull a mark far out, and the centre too.", "Densities of states are of both spins, and are converged to about 5%, except beside narrow peaks and in dips. Those at the Fermi level are averaged over about 0.1 eV, so beside a steep edge they take in its tail.", "The rest of the states lies in shells that aren't named, such as most elements' outer s, or in no orbital, as between the atoms. Most metals' empty p shells aren't projected on, so their neighbours' counts and shares take in part of that weight.", "The d shells of Y and Sc are wide enough to take in part of the neighbours' states, so their weight in the filled states and at the Fermi level can be too high."], "caution": "The crystal's structure or ground state is in some doubt; see the notes after the results.", "values": {"filled_shells": {"Y 4d": {"electrons_per_atom": 1.9, "centre_eV": -1.42, "lower_mark_eV": -5.2, "upper_mark_eV": -0.3}, "Sc 3d": {"electrons_per_atom": 1.7, "centre_eV": -1.18, "lower_mark_eV": -4.1, "upper_mark_eV": -0.2}, "Ga 4s": {"electrons_per_atom": 1.2, "centre_eV": -6.22, "lower_mark_eV": -7.6, "upper_mark_eV": -3.7}, "Ga 4p": {"electrons_per_atom": 2.6, "centre_eV": -1.63, "lower_mark_eV": -4.3, "upper_mark_eV": -0.4}}, "states_at_the_fermi_level_per_eV_per_atom": 0.6, "mean_states_per_eV_per_atom_in_ranges_from_the_fermi_level": {"−1.5 to 0 eV": 0.92, "−0.3 to 0 eV": 0.66, "0 to 0.3 eV": 0.57, "0 to 1.5 eV": 0.79}, "shares_at_the_fermi_level_percent": {"Y 4d": 46, "Sc 3d": 27, "Ga 4p": 20, "Ga 4s": 1, "the rest": 6}, "states_at_the_fermi_level_per_eV_per_atom_of_its_element": {"Y 4d": 0.69, "Sc 3d": 0.8, "Ga 4s": 0.013, "Ga 4p": 0.3}}, "structure": {"cell": {"a": 11.952, "b": 4.29, "c": 10.755, "beta": 118.75}, "sites": [["Y", "4i", 0.0181, 0, 0.1847], ["Y", "4i", 0.1851, 0, 0.5999], ["Sc", "4i", 0.2834, 0, 0.1322], ["Ga", "4i", 0.3758, 0, 0.9341], ["Ga", "4i", 0.4809, 0, 0.6097]], "relaxed_in": "r²SCAN", "starting_structure": "a calculated one from the Alexandria database"}, "ground_state": {"method": "r²SCAN", "program": "our DFT code", "energy_above_hull_meV_per_atom": 58, "magnetic_order": "ferromagnetic", "kind_of_order_is_decided_in_this_method": false}, "notes_on_the_results": {"notes": ["Within 1.5 eV of the Fermi level the density of states, per eV and atom and averaged over about 0.1 eV, is highest (1.17) at −0.55 eV. It stays above half of that from −1.43 to +0.18 eV. Within 1.5 eV of the Fermi level it is lowest (0.50) at the lower end of that range.", "The remaining notes are on the crystal's structure and ground state.", "Another structure of this formula, one from OQMD in space group P4/mbm, lies 47 meV per atom below the crystal.", "The magnetic order is undecided, since a rougher run with opposed spins, which are slight within the atomic spheres, ended near or below parallel spins and wasn't followed up. DFT often gives a metal weak moments that the real one lacks, so this one's may not be real."]}, "run_times": {"this_property": ["Our DFT code, r²SCAN single point with density of states (10 atoms, 9×9×9 k-mesh, 17×17×17 k-mesh for the density of states, spin-polarised): 4.5 min on 16 vCPUs (AMD EPYC)."]}}